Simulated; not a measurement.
{"formula": "C21H14N4", "space_group": "P-1", "property": "relaxed structure and formation energy", "method": {"name": "r²SCAN+rVV10", "program": "dft", "known_error": "On molecular and organic crystals with hydrogen in our tests, none with a Hubbard U, it put 14 formation energies 0.1 eV per atom below their measured enthalpies, and made volumes 5% too small, on average. Its competing phases and elements may have used any of our builds. Put on one zero, their energies agreed within 0.13 meV per atom in nine of ten, but about one magnetic run in fifty ended in another state."}, "notes": ["The hull is built from a list of measured and predicted phases of these elements, in the same method. Most of those were relaxed by a learned potential and then loosely by DFT, which in a few left the potential's cell as it was.", "The formation energy leaves out zero-point energy, which matters with so much hydrogen.", "The cohesive energy is relative to free atoms, and not to free molecules.", "An organic compound can lie far above the hull and still keep, since its bonds change only over high barriers.", "The groups are judged by their atoms' distances, and leave out bonds to metals.", "A label such as C1 counts that element's sites, in the structure's order.", "The formation energy is relative to graphite, H₂ molecules and N₂ molecules.", "Our list of phases has no other structure of this formula, so none was compared.", "In a crystal of molecules, the gap in r²SCAN+rVV10 was typically 35 to 45% narrower than by G₀W₀ in our tests."], "structure": {"cell": {"a": 7.531, "b": 9.318, "c": 12.299, "alpha": 92.13, "beta": 99.44, "gamma": 102.5}, "sites": [["C", "2i", 0.0087, 0.0007, 0.2337], ["C", "2i", 0.0599, 0.3455, 0.3161], ["C", "2i", 0.0567, 0.5619, 0.7384], ["C", "2i", 0.0977, 0.4491, 0.6754], ["C", "2i", 0.141, 0.5896, 0.8497], ["C", "2i", 0.143, 0.936, 0.4051], ["C", "2i", 0.1898, 0.2904, 0.2772], ["C", "2i", 0.1857, 0.0144, 0.3081], ["C", "2i", 0.2156, 0.364, 0.7226], ["C", "2i", 0.2167, 0.8097, 0.1742], ["C", "2i", 0.2446, 0.2122, 0.086], ["C", "2i", 0.2611, 0.5059, 0.8965], ["C", "2i", 0.2627, 0.3345, 0.1735], ["C", "2i", 0.2794, 0.1857, 0.3478], ["C", "2i", 0.2982, 0.3924, 0.8334], ["C", "2i", 0.3188, 0.9352, 0.251], ["C", "2i", 0.3221, 0.096, 0.0909], ["C", "2i", 0.4429, 0.0497, 0.1871], ["C", "2i", 0.4413, 0.8794, 0.336], ["C", "2i", 0.4416, 0.8352, 0.7263], ["C", "2i", 0.4838, 0.2192, 0.3519], ["H", "2i", 0.0337, 0.3165, 0.3978], ["H", "2i", 0.0342, 0.427, 0.5889], ["H", "2i", 0.1158, 0.6791, 0.8993], ["H", "2i", 0.1568, 0.2205, 0.0081], ["H", "2i", 0.1949, 0.4182, 0.1378], ["H", "2i", 0.2442, 0.2764, 0.6728], ["H", "2i", 0.25, 0.1994, 0.4308], ["H", "2i", 0.29, 0.0204, 0.0174], ["H", "2i", 0.3254, 0.5298, 0.9828], ["H", "2i", 0.2946, 0.8065, 0.726], ["H", "2i", 0.3908, 0.3261, 0.8703], ["H", "2i", 0.4097, 0.3872, 0.1984], ["H", "2i", 0.4331, 0.7026, 0.5821], ["H", "2i", 0.4663, 1.0114, 0.8455], ["N", "2i", 0.1111, 0.8749, 0.4819], ["N", "2i", 0.135, 0.0131, 0.8204], ["N", "2i", 0.1497, 0.7138, 0.1082], ["N", "2i", 0.4605, 0.1667, 0.5998]], "relaxed_in": "r²SCAN+rVV10", "before_relaxation": {"source": "a measured one from the Crystallography Open Database", "space_group": "P-1", "cell": {"a": 7.63, "b": 9.497, "c": 12.467, "alpha": 91.92, "beta": 99.16, "gamma": 101.2}, "sites": [["C", "2i", 0.0132, 0.0026, 0.2308], ["C", "2i", 0.0523, 0.3359, 0.314], ["C", "2i", 0.0627, 0.5704, 0.7395], ["C", "2i", 0.1068, 0.4611, 0.6784], ["C", "2i", 0.1416, 0.5929, 0.8491], ["C", "2i", 0.1419, 0.9333, 0.4004], ["C", "2i", 0.1852, 0.2848, 0.2783], ["C", "2i", 0.1879, 0.0142, 0.3062], ["C", "2i", 0.2216, 0.3756, 0.7252], ["C", "2i", 0.2233, 0.8158, 0.1742], ["C", "2i", 0.2481, 0.2148, 0.0906], ["C", "2i", 0.2575, 0.5082, 0.8952], ["C", "2i", 0.2613, 0.3319, 0.1776], ["C", "2i", 0.2735, 0.1791, 0.3468], ["C", "2i", 0.2975, 0.4, 0.8339], ["C", "2i", 0.3222, 0.9386, 0.2497], ["C", "2i", 0.3247, 0.1006, 0.0935], ["C", "2i", 0.4419, 0.0507, 0.1885], ["C", "2i", 0.4441, 0.8823, 0.3345], ["C", "2i", 0.4489, 0.8384, 0.7259], ["C", "2i", 0.4758, 0.212, 0.3509], ["H", "2i", 0.0292, 0.3084, 0.3821], ["H", "2i", 0.0582, 0.4452, 0.6047], ["H", "2i", 0.1157, 0.6659, 0.8918], ["H", "2i", 0.1752, 0.2237, 0.0249], ["H", "2i", 0.1985, 0.4042, 0.1461], ["H", "2i", 0.2476, 0.3017, 0.6835], ["H", "2i", 0.2512, 0.1931, 0.4213], ["H", "2i", 0.3037, 0.0438, 0.0288], ["H", "2i", 0.3089, 0.5247, 0.9684], ["H", "2i", 0.3264, 0.8048, 0.727], ["H", "2i", 0.3755, 0.3431, 0.8655], ["H", "2i", 0.3879, 0.3774, 0.1995], ["H", "2i", 0.4508, 0.7307, 0.5908], ["H", "2i", 0.4733, 0.9986, 0.8414], ["N", "2i", 0.1083, 0.8706, 0.4733], ["N", "2i", 0.1256, 0.0107, 0.8228], ["N", "2i", 0.1563, 0.7223, 0.1117], ["N", "2i", 0.4601, 0.1633, 0.6025]]}}, "values": {"formation_energy_eV_per_atom": 0.192, "energy_above_hull_meV_per_atom": 359, "cohesive_energy_eV_per_atom": 5.29, "band_gap_eV": 3.45, "gap_is_direct": false, "least_direct_gap_eV": 3.49, "density_g_per_cm3": 1.29, "volume_Å3_per_atom": 10.63, "magnetic_order": "none", "covalent_groups_of_non_metals_per_formula_unit": {"C21H14N4": 1}, "dimensions_of_bonding": 0, "is_polar": false, "nearest_neighbours_Å": {"C–H": 1.08, "C–N": 1.15, "C–C": 1.33}, "neighbours": {"C1, C6, C10 and C19": "1 N at 1.15 Å and 1 C at 1.46 to 1.47 Å (N–C–C 174 to 179°)", "C2, C4, C5, C9, C12 and C15": "1 H at 1.08 to 1.09 Å and 2 C at 1.34 to 1.46 Å (C–C–C 120 to 128°)", "C3": "3 C (2 at 1.40 and 1 at 1.46 Å)", "C7": "3 C (1 at 1.34, 1 at 1.51 and 1 at 1.52 Å)", "C8 and C16": "4 C at 1.46 to 1.62 Å", "C11, C17, C20 and C21": "1 H at 1.08 to 1.09 Å and 2 C (1 at 1.33 to 1.34 and 1 at 1.49 to 1.51 Å) (C–C–C 121 to 129°)", "C13": "2 H at 1.09 and 1.10 Å (107° apart) and 2 C at 1.51 Å (C–C–C 116°)", "C14 and C18": "1 H at 1.09 Å and 3 C at 1.49 to 1.62 Å", "H1, H2, H3, H4, H5, H6, H7, H8, H9, H10, H11, H12, H13 and H14": "1 C at 1.08 to 1.10 Å", "N1, N2, N3 and N4": "1 C at 1.15 Å"}, "lowest_mixture_of_other_formulas": [{"formula": "C", "share_of_atoms": 0.526}, {"formula": "NH3", "space_group": "P2_13", "share_of_atoms": 0.41, "formation_energy_eV_per_atom": -0.365, "structure_is_from": "the Materials Project"}, {"formula": "CH4", "space_group": "I-43m", "share_of_atoms": 0.064, "formation_energy_eV_per_atom": -0.258, "structure_is_from": "the Materials Project"}], "energy_above_that_mixture_meV_per_atom": 359}, "measured": ["Measured at 293 K: a = 7.630 Å, b = 9.497 Å, c = 12.467 Å, α = 91.92°, β = 99.16° and γ = 101.20° (Gream et al., Zeitschrift für Kristallographie - New Crystal Structures 217, 355, 2002; COD 8100693). The relaxed volume is 5.0% smaller. In the measured cell, the relaxed fractional coordinates put every atom but H within 0.13 Å of its measured place, and every H within 0.29 Å. A measured place of H is often rough, above all where it was found with X-rays, which hardly see H and put it too near the atom that it is bonded to."], "notes_on_the_results": {"notes": ["DFT reaches this structure both by itself and after a learned potential has taken the relaxation's first steps. No distortion of lower symmetry was looked for, except any that an order of spins or orbitals brings, so the crystal may be unstable against one.", "Its volume ends 5% smaller than in the measured structure from which it began. The calculation leaves out thermal and zero-point expansion.", "The strongest bonds, judged by their lengths, form separate C₂₁H₁₄N₄ groups, and the shortest contact between those is H–N at 2.37 Å. Between atoms other than H it is C–N at 3.13 Å.", "No moments survive from a start with parallel spins.", "The band gap is indirect, from the zone-boundary point k = (0.5, 0, −0.5) to the zone-boundary point k = (0.5, −0.5, 0). The least direct gap lies at the zone-boundary point k = (0.5, −0.5, 0). Here k is in the reciprocal axes of the conventional cell."]}, "run_times": {"relaxation_and_ground_state": ["The learned potential PET-MAD, first guess at the structure, which DFT may not use (78 atoms): 55 s on 4 vCPUs (AMD EPYC).", "r²SCAN+rVV10 single point, 2 runs (78 atoms, 12 k-points, spin-polarised): 19 to 29 s each on 16 vCPUs (Intel Xeon).", "r²SCAN+rVV10 relaxation, 5 runs (78 atoms): from 19 s (12 k-points, 2 steps) to 68 s (12 k-points, 13 steps) on 16 vCPUs, summing to 4.0 min.", "r²SCAN+rVV10 single point with band energies, 2 runs (78 atoms, 12 k-points): 76 s (bands at 30 k-points) and 82 s (bands at 64 k-points) on 16 vCPUs (Intel Xeon).", "Together these used 2.1 vCPU-hours."]}}